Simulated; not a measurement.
{"material": "Al₃Sc(111) on LaAlO₃(10−10) (rhombohedral perovskite structure)", "family": "metal films on oxides and halides", "design": {"metal": "Al3Sc(111)", "substrate": "LaAlO3(10-10)"}, "interface": "Al₃Sc(111) on LaAlO₃(10−10) (rhombohedral perovskite structure)", "metal_structure": "L1₂", "model": "A clean film on a clean face, at 0 K. It is strained to a common cell with at least six of its atoms to a layer, and never to a smaller one or a multiple of that, even where the two lattices match, so it usually meets the face at many different sites. The work of adhesion is the work to part them, or twice the metal's surface energy if that is less. The contact angle follows from it by the Young–Dupré equation.", "method": "r²SCAN+rVV10 with PAW at 450 eV, in the DFT code. The learned potential PET-MAD searched for the face's reconstruction and the film's placing, and DFT relaxed the lowest that it found, with the ceramic's lower half held and the film's outer layers rigid. There is no dipole correction. Each material's crystal and surface energy, and an insulator's band edges, were calculated once beforehand, and aren't among this design's timed runs.", "check_against_measurements": {"summary": "The work of adhesion was compared with published wetting, mostly read at second hand (Harding 1970, Ogino 1973, Li 1992, Gladkikh 2015, and others). Nearly all is of liquid drops, whose works were divided by 0.78, the median ratio of the liquids' measured tensions to the calculated surface energies. On 46 pairs, changes were 0.73 J/m² off, against 0.84 for predicting none, but changes of substrate alone were no better than predicting none, and Fe, Co and Ni on silica came out about 1 J/m² too low. So the least change is supported only for a change of metal. A single contact angle, fitted to all pairs, does better, at 0.60. Pairs that reacted in the laboratory were left out, though some are allowed here, such as Ti on MgO. The angle was not scored, and the height and the barrier are unchecked. Three pairs that were found later, on Y₂O₃ and BaTiO₃, were missed by 0.4 to 0.6 J/m², and leave those figures nearly as they are. Only 16 of the listed crystals were compared, so the rest are unchecked, as are films of Sb, Bi and compounds.", "properties": {"work of adhesion": {"bar": "missed, with an error in a change of 0.73 J/m² where at most 0.45 was allowed, and 73% of signs right where 80% were needed", "least_change_taken_as_resolved": "0.8 J/m²"}}, "failed": {"a work of adhesion's change between two substrates": "an error in a change of 0.68 J/m², against a bar of 0.45 and 0.60 for predicting no change"}}, "warnings": ["To fit the cell, the film is strained by over 7% in one direction, far more than a thick film would hold. The work to part is that strained film's, while the metal's surface energy, which sets the contact angle and caps the work of adhesion, is the unstrained one.", "The film is perfectly ordered, and none of its elements is let gather at a face. Its contact angle is only formal."], "caution": "Some of these results are doubtful; see the notes after them.", "work_of_adhesion_J_per_m2": 1.04, "work_to_part_J_per_m2": 1.04, "work_to_part_before_sides_relax_J_per_m2": 1.8, "work_to_part_by_PET_MAD_J_per_m2": 0.84, "given_back_as_sides_relax_J_per_m2": {"film": 0.24, "ceramic": 0.51}, "contact_angle_degrees": 108, "metal_surface_energy_J_per_m2": 1.5, "ceramic_surface_energy_mean_of_both_faces_J_per_m2": 1.86, "first_layer_above_highest_ceramic_atom_angstrom": 1.54, "first_layer_to_nearest_ceramic_atom": {"Al–O": {"least_angstrom": 1.86, "mean_angstrom": 2.95, "film_atoms": 15, "film_atoms_near_the_least": 3, "near_means_within_angstrom": 0.35}, "Al–La": {"least_angstrom": 3.08, "mean_angstrom": 3.73, "film_atoms": 15, "film_atoms_near_the_least": 4, "near_means_within_angstrom": 0.35}, "Al–Al": {"least_angstrom": 2.79, "mean_angstrom": 3.81, "film_atoms": 15, "film_atoms_near_the_least": 1, "near_means_within_angstrom": 0.35}, "Sc–O": {"least_angstrom": 2.03, "mean_angstrom": 2.51, "film_atoms": 5, "film_atoms_near_the_least": 4, "near_means_within_angstrom": 0.35}, "Sc–La": {"least_angstrom": 3.35, "mean_angstrom": 3.67, "film_atoms": 5, "film_atoms_near_the_least": 3, "near_means_within_angstrom": 0.35}, "Sc–Al": {"least_angstrom": 3.22, "mean_angstrom": 3.54, "film_atoms": 5, "film_atoms_near_the_least": 3, "near_means_within_angstrom": 0.35}}, "in_the_top_angstrom_of_a_cell_of_the_bare_face": "2 O and 2 La", "area_angstrom2": 140.0, "film_principal_strains": [0.069, -0.0912], "angle_as_laid_between_film_shortest_in_plane_bond_and_face_shortest_repeat_degrees": 0.0, "k_mesh": [5, 1, 1], "electron_barrier_with_HSE06_edges_eV": 1.22, "ceramic_HSE06_gap_on_its_mesh_eV": 5.29, "barrier_range_over_the_middle_atoms_eV": 0.6, "barrier_definition": "The bulk's HSE06 conduction edge, lined up on the electrostatic potential at the slab's middle atoms, less the slab's r²SCAN+rVV10 Fermi level. The range is the span of those atoms' line-ups. That span is between single sites of a thin, relaxed slab, and isn't the mean's error. In 173 test designs the innermost atoms alone moved the mean by at most about 0.25 eV.", "bulk_HSE06_and_r2SCAN_edges_seconds_on_16_CPUs": 36, "crystals": ["LaAlO₃ is indexed in R-3c, with a = 5.353 Å, c = 13.077 Å, as DFT relaxed it. It started from the Crystallography Open Database's entry 1521190, which PET-MAD relaxed first.", "Al₃Sc is indexed in Pm-3m, with a = 4.079 Å, as DFT relaxed it. It started from the Materials Project's entry mp-2121, which PET-MAD relaxed first."], "structure_relaxed_by_PET_MAD": {"cell_angstrom": [[-2.028, 4.954, 0.0], [-24.205, -9.908, 0.0], [0.0, 0.0, 29.815]], "elements": ["O", "O", "O", "O", "O", "O", "La", "La", "La", "La", "Al", "Al", "Al", "Al", "O", "O", "O", "O", "O", "O", "O", "O", "O", "O", "O", "O", "La", "La", "La", "La", "Al", "Al", "Al", "Al", "O", "O", "O", "O", "O", "O", "O", "O", "O", "O", "O", "O", "La", "La", "La", "La", "Al", "Al", "Al", "Al", "O", "O", "O", "O", "O", "O", "O", "O", "O", "O", "O", "O", "La", "La", "La", "La", "Al", "Al", "Al", "Al", "O", "O", "O", "O", "O", "O", "O", "O", "O", "O", "O", "O", "La", "La", "La", "La", "Al", "Al", "Al", "Al", "O", "O", "O", "O", "O", "O", "O", "O", "O", "O", "O", "O", "La", "La", "La", "La", "Al", "Al", "Al", "Al", "O", "O", "O", "O", "O", "O", "Al", "Al", "Al", "Al", "Al", "Al", "Al", "Al", "Al", "Al", "Al", "Al", "Al", "Al", "Al", "Sc", "Sc", "Sc", "Sc", "Sc", "Al", "Al", "Al", "Al", "Al", "Al", "Al", "Al", "Al", "Al", "Al", "Al", "Al", "Al", "Al", "Sc", "Sc", "Sc", "Sc", "Sc", "Al", "Al", "Al", "Al", "Al", "Al", "Al", "Al", "Al", "Al", "Al", "Al", "Al", "Al", "Al", "Sc", "Sc", "Sc", "Sc", "Sc", "Al", "Al", "Al", "Al", "Al", "Al", "Al", "Al", "Al", "Al", "Al", "Al", "Al", "Al", "Al", "Sc", "Sc", "Sc", "Sc", "Sc"], "positions_angstrom": [[-9.143, -3.412, 5.501], [-21.245, -8.366, 5.501], [-4.887, 3.45, 5.5], [-16.99, -1.504, 5.5], [-2.165, 1.704, 6.619], [-14.267, -3.25, 6.619], [-9.204, 1.975, 6.414], [-21.306, -2.979, 6.414], [-1.154, -0.43, 6.414], [-13.257, -5.385, 6.414], [-4.099, -1.662, 6.667], [-16.202, -6.616, 6.667], [-12.167, 0.79, 6.666], [-24.27, -4.164, 6.666], [-8.427, -0.256, 6.62], [-20.53, -5.211, 6.62], [-12.676, -0.862, 6.94], [-24.778, -5.816, 6.94], [-5.618, -0.837, 6.94], [-17.72, -5.791, 6.94], [-6.52, 1.701, 7.312], [-18.623, -3.254, 7.312], [-11.534, -3.302, 7.31], [-23.637, -8.256, 7.31], [-11.018, 1.032, 8.05], [-23.121, -3.922, 8.05], [-4.028, 1.285, 8.011], [-16.13, -3.669, 8.011], [-10.05, -1.262, 8.011], [-22.152, -6.216, 8.011], [-1.026, 2.49, 7.869], [-13.128, -2.465, 7.869], [-7.066, -0.016, 7.87], [-19.168, -4.97, 7.87], [-3.108, -1.03, 8.05], [-15.211, -5.984, 8.05], [-7.554, -1.738, 8.636], [-19.656, -6.692, 8.636], [-2.582, 3.373, 8.636], [-14.684, -1.581, 8.636], [-1.46, 0.888, 8.992], [-13.562, -4.066, 8.992], [-8.498, 0.82, 8.993], [-20.601, -4.134, 8.993], [-5.961, 0.223, 9.473], [-18.064, -4.731, 9.473], [-11.146, -4.558, 9.594], [-23.248, -9.512, 9.594], [-7.12, 2.866, 9.595], [-19.222, -2.089, 9.595], [-10.082, 1.654, 9.596], [-22.185, -3.3, 9.596], [-2.006, -0.817, 9.596], [-14.108, -5.771, 9.596], [-12.173, -1.861, 9.473], [-24.276, -6.816, 9.473], [-4.518, 2.408, 10.194], [-16.621, -2.546, 10.194], [-9.612, -2.408, 10.194], [-21.715, -7.362, 10.194], [-10.576, 0.056, 10.487], [-22.68, -4.884, 10.469], [-3.48, -0.016, 10.49], [-15.571, -4.982, 10.542], [-2.988, 4.38, 11.144], [-15.082, -0.606, 11.188], [-8.005, -0.381, 11.013], [-20.137, -5.346, 11.014], [-1.954, 2.105, 10.972], [-14.054, -2.866, 11.014], [-5.069, 0.797, 11.058], [-17.145, -4.124, 11.091], [-11.111, -1.652, 11.034], [-23.217, -6.587, 11.034], [-7.151, -2.732, 11.189], [-19.227, -7.675, 11.163], [-11.582, -3.345, 11.674], [-23.769, -8.273, 11.688], [-6.627, 1.637, 11.691], [-18.717, -3.304, 11.807], [-5.552, -0.775, 11.949], [-17.616, -5.726, 12.027], [-12.568, -0.914, 11.956], [-24.693, -5.808, 11.91], [-10.051, -1.361, 12.744], [-22.17, -6.333, 12.624], [-3.057, -1.234, 12.568], [-15.115, -6.124, 12.716], [-11.108, 1.206, 12.586], [-23.27, -3.739, 12.586], [-26.232, -4.969, 12.721], [-14.076, -0.045, 12.751], [-6.029, -2.441, 12.764], [-18.192, -7.417, 12.768], [-4.184, 1.323, 12.784], [-16.252, -3.506, 12.766], [-8.573, 0.784, 13.425], [-20.752, -4.162, 13.399], [-1.579, 0.825, 13.358], [-13.568, -4.036, 13.297], [-2.488, 3.344, 13.558], [-14.563, -1.615, 13.698], [-7.408, -1.6, 13.688], [-19.637, -6.561, 13.592], [-6.685, 2.806, 14.021], [-18.986, -2.135, 14.262], [-11.982, -2.179, 14.128], [-24.191, -7.084, 14.093], [-6.076, 0.535, 14.243], [-18.206, -4.515, 14.166], [-8.926, -0.834, 14.063], [-21.14, -5.773, 14.022], [-2.932, 1.732, 13.991], [-14.983, -3.289, 14.078], [-10.869, -4.267, 13.984], [-23.044, -9.224, 13.989], [-3.706, 1.403, 15.516], [-15.608, -4.656, 15.048], [-9.694, -1.604, 15.424], [-22.338, -6.224, 15.185], [-19.932, 0.706, 17.356], [-14.174, 0.907, 17.163], [-32.776, -9.074, 17.192], [-29.094, -4.421, 16.974], [-23.319, -4.025, 17.358], [-16.22, -2.008, 17.281], [-12.588, 3.109, 17.062], [-31.082, -6.823, 17.058], [-27.395, -2.015, 17.28], [-21.629, -1.751, 17.212], [-16.978, 0.62, 16.776], [-11.511, 0.582, 17.241], [-32.138, -4.382, 17.41], [-26.284, -4.442, 17.045], [-20.551, -4.211, 17.13], [-18.867, -1.773, 16.318], [-15.45, 3.228, 17.343], [-34.004, -6.701, 17.078], [-28.212, -6.959, 17.158], [-24.529, -1.646, 17.17], [-20.333, -2.658, 19.465], [-16.828, 2.258, 19.596], [-11.131, 2.246, 19.49], [-29.65, -7.628, 19.582], [-26.019, -2.728, 19.54], [-18.532, -0.202, 19.428], [-12.892, -0.129, 19.589], [-33.495, -5.14, 19.571], [-27.764, -5.185, 19.518], [-22.112, -5.044, 19.572], [-17.59, -2.68, 19.567], [-13.981, 2.316, 19.596], [-32.465, -7.599, 19.502], [-28.819, -2.731, 19.525], [-23.18, -2.582, 19.612], [-21.37, -0.191, 19.711], [-15.718, -0.175, 19.554], [-10.083, -0.223, 19.595], [-30.598, -5.128, 19.594], [-24.934, -5.167, 19.58], [-17.215, -1.038, 21.96], [-13.59, 3.916, 21.96], [-32.143, -5.992, 21.96], [-26.491, -5.992, 21.96], [-22.867, -1.038, 21.96], [-19.027, -3.515, 21.96], [-15.403, 1.439, 21.96], [-33.955, -8.47, 21.96], [-30.331, -3.515, 21.96], [-24.679, -3.515, 21.96], [-20.041, -1.038, 21.96], [-14.389, -1.038, 21.96], [-34.969, -5.992, 21.96], [-29.317, -5.992, 21.96], [-25.693, -1.038, 21.96], [-18.229, 1.439, 21.96], [-12.576, 1.439, 21.96], [-31.129, -8.47, 21.96], [-27.505, -3.515, 21.96], [-21.853, -3.515, 21.96], [-19.775, 0.613, 24.315], [-14.123, 0.613, 24.315], [-32.675, -9.295, 24.315], [-29.051, -4.341, 24.315], [-23.399, -4.341, 24.315], [-15.935, -1.864, 24.315], [-12.31, 3.09, 24.315], [-30.863, -6.818, 24.315], [-27.239, -1.864, 24.315], [-21.587, -1.864, 24.315], [-16.949, 0.613, 24.315], [-11.296, 0.613, 24.315], [-31.877, -4.341, 24.315], [-26.225, -4.341, 24.315], [-20.573, -4.341, 24.315], [-18.761, -1.864, 24.315], [-15.137, 3.09, 24.315], [-33.689, -6.818, 24.315], [-28.037, -6.818, 24.315], [-24.413, -1.864, 24.315]]}, "structure_relaxed_by_DFT": {"cell_angstrom": [[-2.028, 4.954, 0.0], [-24.205, -9.908, 0.0], [0.0, 0.0, 29.815]], "elements": ["O", "O", "O", "O", "O", "O", "La", "La", "La", "La", "Al", "Al", "Al", "Al", "O", "O", "O", "O", "O", "O", "O", "O", "O", "O", "O", "O", "La", "La", "La", "La", "Al", "Al", "Al", "Al", "O", "O", "O", "O", "O", "O", "O", "O", "O", "O", "O", "O", "La", "La", "La", "La", "Al", "Al", "Al", "Al", "O", "O", "O", "O", "O", "O", "O", "O", "O", "O", "O", "O", "La", "La", "La", "La", "Al", "Al", "Al", "Al", "O", "O", "O", "O", "O", "O", "O", "O", "O", "O", "O", "O", "La", "La", "La", "La", "Al", "Al", "Al", "Al", "O", "O", "O", "O", "O", "O", "O", "O", "O", "O", "O", "O", "La", "La", "La", "La", "Al", "Al", "Al", "Al", "O", "O", "O", "O", "O", "O", "Al", "Al", "Al", "Al", "Al", "Al", "Al", "Al", "Al", "Al", "Al", "Al", "Al", "Al", "Al", "Sc", "Sc", "Sc", "Sc", "Sc", "Al", "Al", "Al", "Al", "Al", "Al", "Al", "Al", "Al", "Al", "Al", "Al", "Al", "Al", "Al", "Sc", "Sc", "Sc", "Sc", "Sc", "Al", "Al", "Al", "Al", "Al", "Al", "Al", "Al", "Al", "Al", "Al", "Al", "Al", "Al", "Al", "Sc", "Sc", "Sc", "Sc", "Sc", "Al", "Al", "Al", "Al", "Al", "Al", "Al", "Al", "Al", "Al", "Al", "Al", "Al", "Al", "Al", "Sc", "Sc", "Sc", "Sc", "Sc"], "positions_angstrom": [[-9.143, -3.412, 5.501], [-21.245, -8.366, 5.501], [-4.887, 3.45, 5.5], [-16.99, -1.504, 5.5], [-2.165, 1.704, 6.619], [-14.267, -3.25, 6.619], [-9.204, 1.975, 6.414], [-21.306, -2.979, 6.414], [-1.154, -0.43, 6.414], [-13.257, -5.385, 6.414], [-4.099, -1.662, 6.667], [-16.202, -6.616, 6.667], [-12.167, 0.79, 6.666], [-24.27, -4.164, 6.666], [-8.427, -0.256, 6.62], [-20.53, -5.211, 6.62], [-12.676, -0.862, 6.94], [-24.778, -5.816, 6.94], [-5.618, -0.837, 6.94], [-17.72, -5.791, 6.94], [-6.52, 1.701, 7.312], [-18.623, -3.254, 7.312], [-11.534, -3.302, 7.31], [-23.637, -8.256, 7.31], [-11.018, 1.032, 8.05], [-23.121, -3.922, 8.05], [-4.028, 1.285, 8.011], [-16.13, -3.669, 8.011], [-10.05, -1.262, 8.011], [-22.152, -6.216, 8.011], [-1.026, 2.49, 7.869], [-13.128, -2.465, 7.869], [-7.066, -0.016, 7.87], [-19.168, -4.97, 7.87], [-3.108, -1.03, 8.05], [-15.211, -5.984, 8.05], [-7.554, -1.738, 8.636], [-19.656, -6.692, 8.636], [-2.582, 3.373, 8.636], [-14.684, -1.581, 8.636], [-1.46, 0.888, 8.992], [-13.562, -4.066, 8.992], [-8.498, 0.82, 8.993], [-20.601, -4.134, 8.993], [-5.961, 0.223, 9.473], [-18.064, -4.731, 9.473], [-11.146, -4.558, 9.594], [-23.248, -9.512, 9.594], [-7.12, 2.866, 9.595], [-19.222, -2.089, 9.595], [-10.082, 1.654, 9.596], [-22.185, -3.3, 9.596], [-2.006, -0.817, 9.596], [-14.108, -5.771, 9.596], [-12.173, -1.861, 9.473], [-24.276, -6.816, 9.473], [-4.518, 2.408, 10.194], [-16.621, -2.546, 10.194], [-9.612, -2.408, 10.194], [-21.715, -7.362, 10.194], [-10.567, 0.062, 10.495], [-22.681, -4.883, 10.485], [-3.472, -0.01, 10.482], [-15.572, -4.977, 10.544], [-2.975, 4.369, 11.117], [-15.07, -0.592, 11.153], [-8.03, -0.389, 11.061], [-20.145, -5.355, 11.065], [-1.972, 2.1, 10.996], [-14.089, -2.869, 11.065], [-5.074, 0.797, 11.059], [-17.155, -4.126, 11.105], [-11.121, -1.643, 11.044], [-23.21, -6.593, 11.05], [-7.15, -2.711, 11.162], [-19.232, -7.662, 11.142], [-11.607, -3.337, 11.649], [-23.796, -8.288, 11.646], [-6.644, 1.632, 11.656], [-18.737, -3.301, 11.746], [-5.54, -0.783, 11.91], [-17.642, -5.727, 12.007], [-12.571, -0.881, 11.929], [-24.696, -5.809, 11.902], [-10.077, -1.358, 12.778], [-22.164, -6.385, 12.648], [-3.064, -1.227, 12.59], [-15.116, -6.127, 12.76], [-11.118, 1.218, 12.644], [-23.233, -3.745, 12.649], [-26.236, -4.961, 12.687], [-14.093, -0.031, 12.716], [-6.039, -2.436, 12.728], [-18.181, -7.424, 12.748], [-4.2, 1.334, 12.754], [-16.275, -3.508, 12.782], [-8.621, 0.791, 13.366], [-20.774, -4.18, 13.327], [-1.61, 0.814, 13.293], [-13.603, -4.042, 13.271], [-2.517, 3.336, 13.499], [-14.567, -1.63, 13.588], [-7.429, -1.569, 13.606], [-19.673, -6.592, 13.552], [-6.708, 2.808, 13.974], [-18.987, -2.172, 14.2], [-12.041, -2.171, 14.143], [-24.223, -7.073, 14.088], [-6.085, 0.533, 14.257], [-18.202, -4.544, 14.196], [-8.93, -0.815, 14.092], [-21.138, -5.755, 14.072], [-2.943, 1.728, 13.951], [-15.013, -3.286, 14.125], [-10.91, -4.249, 13.963], [-23.082, -9.203, 13.964], [-3.684, 1.368, 15.47], [-15.572, -4.808, 14.972], [-9.592, -1.751, 15.422], [-22.515, -5.967, 15.132], [-19.895, 0.645, 17.285], [-14.078, 0.788, 17.045], [-32.757, -9.112, 17.018], [-29.051, -4.495, 16.89], [-23.266, -3.986, 17.243], [-16.138, -2.158, 17.062], [-12.571, 2.979, 17.009], [-31.059, -6.864, 16.933], [-27.381, -2.089, 17.204], [-21.596, -1.774, 17.018], [-16.85, 0.5, 16.646], [-11.433, 0.47, 17.085], [-32.156, -4.428, 17.329], [-26.178, -4.47, 16.871], [-20.486, -4.222, 16.961], [-18.785, -1.798, 16.265], [-15.393, 3.097, 17.26], [-34.018, -6.754, 16.931], [-28.204, -7.031, 17.031], [-24.487, -1.629, 17.065], [-20.315, -2.71, 19.339], [-16.822, 2.146, 19.461], [-11.115, 2.154, 19.366], [-29.644, -7.692, 19.472], [-25.997, -2.761, 19.44], [-18.516, -0.256, 19.372], [-12.844, -0.198, 19.483], [-33.472, -5.201, 19.491], [-27.721, -5.202, 19.375], [-22.075, -5.044, 19.438], [-17.564, -2.728, 19.438], [-13.945, 2.231, 19.505], [-32.459, -7.675, 19.372], [-28.811, -2.776, 19.423], [-23.167, -2.587, 19.504], [-21.351, -0.247, 19.581], [-15.679, -0.275, 19.36], [-10.039, -0.304, 19.479], [-30.571, -5.19, 19.47], [-24.884, -5.189, 19.444], [-17.198, -1.086, 21.836], [-13.574, 3.868, 21.836], [-32.126, -6.041, 21.836], [-26.474, -6.041, 21.836], [-22.85, -1.086, 21.836], [-19.01, -3.564, 21.836], [-15.386, 1.391, 21.836], [-33.939, -8.518, 21.836], [-30.314, -3.564, 21.836], [-24.662, -3.564, 21.836], [-20.024, -1.086, 21.836], [-14.372, -1.086, 21.836], [-34.953, -6.041, 21.836], [-29.3, -6.041, 21.836], [-25.676, -1.086, 21.836], [-18.212, 1.391, 21.836], [-12.56, 1.391, 21.836], [-31.112, -8.518, 21.836], [-27.488, -3.564, 21.836], [-21.836, -3.564, 21.836], [-19.758, 0.565, 24.191], [-14.106, 0.565, 24.191], [-32.659, -9.343, 24.191], [-29.034, -4.389, 24.191], [-23.382, -4.389, 24.191], [-15.918, -1.912, 24.191], [-12.294, 3.042, 24.191], [-30.846, -6.866, 24.191], [-27.222, -1.912, 24.191], [-21.57, -1.912, 24.191], [-16.932, 0.565, 24.191], [-11.28, 0.565, 24.191], [-31.86, -4.389, 24.191], [-26.208, -4.389, 24.191], [-20.556, -4.389, 24.191], [-18.744, -1.912, 24.191], [-15.12, 3.042, 24.191], [-33.673, -6.866, 24.191], [-28.02, -6.866, 24.191], [-24.396, -1.912, 24.191]]}, "notes_on_the_results": {"warnings": ["The ceramic's top, from which the height is taken, is at its highest O, and 0.32 Å above the bare face's. Of the atoms in its outer 1 Å, 3 of 5 O have risen by 0.16 to 0.33 Å, 1 of 5 O has sunk by 0.17 Å and 2 of 4 La have sunk by 0.10 to 0.16 Å. The rest have kept their heights within 0.1 Å."]}, "run_times": ["search of a film's placings with PET-MAD (200 atoms): 258 s on 16 vCPUs (AMD EPYC).", "r²SCAN+rVV10 relaxation of a slab, 5 runs (80 to 200 atoms): 63 to 1,060 s each on 16 vCPUs (AMD EPYC, Intel Xeon).", "r²SCAN+rVV10 levels of a slab (200 atoms): 123 s on 16 vCPUs (Intel Xeon)."]}